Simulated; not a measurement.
{"formula": "BaCaMgSbP", "space_group": "Cmc2_1", "property": "point defect", "of": {"defect": "Al on Mg's site"}, "method": {"name": "r²SCAN+rVV10 supercell at one k-point, searched from several starting structures in PBEsol, corrected for its size, and set against HSE06's band edges", "program": "VASP 6.6.1, with our DFT code for the band edges and the permittivity, and pydefect 0.10.1 for the correction"}, "notes": ["Charges from +1 to −1 were calculated, in a supercell of 50 atoms whose images lie 11.8 Å apart. There, at one mean-value k-point, away from Γ, VASP relaxed ten defect structures with PBEsol, and then, with r²SCAN+rVV10, the best at each charge that the defect held. A relaxation stops, often at its first step in the second functional, once it is predicted to gain under 4 meV more in the first or 8 meV in the second, and that gain is counted. One that runs out of steps may have up to 50 meV left. The size correction (after Kumagai and Oba) uses a static permittivity of 13.8 to 16.6 by axis.", "Only the nearest neighbours are listed, so longer bonds may be left out.", "The remaining notes are on the crystal's structure and ground state.", "Without spin–orbit coupling, a narrow gap in r²SCAN+rVV10 of a compound of Sb, Te, Hg or Tl can be too wide as well as too narrow."], "caution": "Some of these results are doubtful; see the notes after them.", "structure": {"cell": {"a": 4.514, "b": 17.364, "c": 7.668}, "sites": [["Ba", "4a", 0, 0.2166, 0], ["Ca", "4a", 0, 0.0333, 0.3654], ["Mg", "4a", 0, 0.4073, 0.1951], ["Sb", "4a", 0, 0.4344, 0.5741], ["P", "4a", 0, 0.1574, 0.6087]], "relaxed_in": "r²SCAN+rVV10", "starting_structure": "a calculated one from the Open Quantum Materials Database"}, "values": {"host_band_gap_eV": 1.3, "stable_charges": [1, 0], "transition_levels": [{"charges": "+1/0", "above_valence_band_eV": 1.28, "below_conduction_band_eV": 0.02, "kind": "shallow donor"}], "formation_energy_with_fermi_level_at_valence_band_top_eV": {"+1": -0.4, "0": 0.88}, "formation_energy_with_fermi_level_in_mid_gap_eV": 0.25, "growth_for_these_energies": {"favours_the_defect": "most", "chemical_potentials_from_elements_at_0_K_eV": {"Al": -0.09, "Mg": -0.39}, "in_equilibrium_with": ["the phases into which the crystal would decompose, in its place", "solid BaCaMgP₂ from OQMD", "solid BaCaMgSb₂ (structure by analogy)", "solid BaAl₄ from the Materials Project", "solid Ba₁₄AlSb₁₁ from the Materials Project", "solid Ca₃AlP₃ (structure by analogy)", "solid CaMg₂P₂ (structure by analogy)"]}}, "ground_state": {"method": "r²SCAN+rVV10", "program": "our DFT code", "energy_above_hull_meV_per_atom": 21, "magnetic_order": "none"}, "notes_on_the_results": {"notes": ["Aligned by the mean electrostatic potential, HSE06's valence-band top lies 0.21 eV below r²SCAN+rVV10's, and its conduction-band bottom 0.09 eV above r²SCAN+rVV10's, whose gap is 1.00 eV with the supercell's settings. These values leave out spin–orbit coupling, which narrows the ground state's gap by 0.08 eV. Unless it is said below, a deep level stays put while those edges move, so its depth changes by that edge's shift.", "The level (+1/0) is shallow: no deeper state of its electron was found by a search that began in PBEsol, and a hydrogen-like model with a calculated band mass of 0.35 free-electron masses binds it by roughly 0.02 eV.", "At a charge of +1, it has 2 P at 2.44 Å and 2 Sb at 2.79 to 2.82 Å, where Mg had 2 P at 2.61 Å and 2 Sb at 2.90 to 2.94 Å.", "These energies put the crystal 21 meV per atom above its competing phases of other formulas, which is within the functional's error, so it is taken as level with them, which narrows the chemical potentials' range or fixes them.", "At a charge of −1 the extra electrons spread widely from each of the search's usual starting structures that settled in PBEsol, whose conduction band lies too low. So four distorted starting structures were relaxed again at a k-point where that band lies 0.14 eV higher. The lowest structure that kept those electrons localised gave no such state back at the usual k-point, with its atoms held. A DX centre isn't ruled out.", "With the Fermi level at the valence-band top, the formation energy is 2.85 eV at a charge of −1. By these runs that charge is never stable, and in a larger cell the defect may not keep it.", "With the Fermi level less than 0.40 eV above the valence-band top its energy is below zero, so it would form until it had pushed the Fermi level back."], "on_the_method": {"known_error": "Twenty donors' levels were 0.15 eV from measured ones on average, but the seven deeper than 0.1 eV were 0.4 off and the worst 1.4; formation energies were 0.5 eV off for Schottky and Frenkel pairs, nearly all in halides, and a like calculation of neutral oxygen vacancies was 0.8 eV off."}}, "run_times": {"this_property": ["Our DFT code, r²SCAN single point, 2 runs (10 atoms): 9 s (36 k-points) and 18 s (160 k-points) on 4 vCPUs (AMD EPYC).", "Our DFT code, r²SCAN single point with band energies, 2 runs (10 atoms, 36 k-points): 15 s (bands at 17 k-points) and 26 s (bands at 62 k-points) on 4 vCPUs (AMD EPYC).", "Our DFT code, HSE06 single point with band energies (10 atoms, 48 k-points, bands at 1 k-point): 1.9 min on 16 vCPUs (Intel Xeon).", "Our DFT code, r²SCAN single point with band energies (10 atoms, 80 k-points, bands at 4 k-points): 23 s on 4 vCPUs (Intel Xeon).", "Our DFT code, r²SCAN DFPT Γ-point phonons, permittivity and Born charges with their ground state (10 atoms, 80 k-points, 270-point k-mesh for the density and further k-points of its own for the field's response): 2.5 min on 16 vCPUs (Intel Xeon).", "pydefect, finite-size charge corrections, 11 runs: 1 to 3 s each on 4 vCPUs (AMD EPYC), summing to 22 s.", "Its runs, timed or not, include those on the perfect crystal, and any on an element, but not those behind its hull of competing phases."]}}